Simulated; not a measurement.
{"material": "C2/m Nb₂Se(001) on Pm-3m SrMg(110)", "family": "joints between two conductors", "design": {"substrate": "SrMg", "film": "Nb2Se", "fit": 1}, "method": "One abrupt interface between two stoichiometric slabs in vacuum, at 0 K, with the film strained to the substrate. Indices are on the axes of each space group's standard setting. Each crystal was relaxed beforehand in r²SCAN+rVV10 in VASP. The learned potential PET-MAD ranked its faces and endings, and with D3 chose the arrangement, and but for magnetic metals and some other magnets set the film's thinning and inner displacements and each slab's far face, which DFT holds as they are. r²SCAN+rVV10 in our DFT code (PAW, 480 eV, dipole correction) relaxed up to 6 Å on each side of the interface, and the same atoms of each slab alone, for up to three pairs of endings. The values are those of the pair with the highest work of separation less the cost of its two cuts, which is the potential's less what the bare slabs gain in DFT.", "check_against_measurements": {"summary": "The works were compared with published values for 30 pairs. The 6 pairs of solid elements, whose values rest on estimated surface energies, were 0.27 J/m² off (root mean square), but the 24 of a metal on a carbide, nitride or boride, mostly measured as liquid drops and then raised by 28% (the median by which the solid metals' calculated surface energies exceed their liquids' measured surface tensions), were 1.3 J/m² too high on average, and their differences hardly beat predicting none (1.15 against 1.26 J/m²). The work functions of 41 faces, nearly all of elements, were 0.31 eV off, and 0.11 eV too low on average. Works between other compounds, and the distance, are unchecked. About a fifth of the library was added after this comparison: most of its magnets, ordered alloys and semimetals, every crystal of over 24 atoms, and those with Pr, Nd or a noble gas.", "properties": {"work of separation": {"bar": "missed, with an error in a change of 1.18 J/m², against a bar of 0.45 and 1.44 for predicting no change", "least_change_taken_as_resolved": "1.45 J/m²"}, "contact potential": {"bar": "missed, with an error in a change of 0.41 eV, against a bar of 0.30 and 0.82 for predicting no change", "least_change_taken_as_resolved": "0.45 eV"}}}, "warnings": ["Nothing tests how far the two crystals would react in time, or whether this interface could be grown. Other faces, endings or oxygen contents can give very different values."], "caution": "Some of these results are doubtful; see the notes after them.", "substrate": {"formula": "SrMg", "space_group": "Pm-3m", "lattice_lengths_A": [4.179, 4.179, 4.179], "face": "(110)", "cells_in_the_ending": 1, "outer_planes_before_relaxing": "SrMg, SrMg at 3.0 Å", "on_the_relaxed_bare_face": "each element's outermost atom lies at a depth of 0.0 Å for Sr and 0.3 Å for Mg", "bare_work_function_eV": 2.96}, "film": {"formula": "Nb2Se", "space_group": "C2/m", "lattice_lengths_A": [13.995, 3.426, 9.312], "face": "(001)", "cells_in_the_ending": 1, "outer_planes_before_relaxing": "NbSe, Se at 0.6 Å, Nb₂ at 2.3 Å, Nb at 2.6 Å", "on_the_relaxed_bare_face": "each element's outermost atom lies at a depth of 0.0 Å for Se and 0.2 Å for Nb", "note": "The lattice lengths are the unstrained crystal's, and the bare levels the strained film's.", "bare_work_function_eV": 3.67}, "fit": "4 cells of Nb₂Se(001) on 4 of SrMg(110), with [110] along [1-11], in 98.8 Å² and 128 atoms; the film is strained by +5.0% and −1.8% in the plane and −1.0% along its normal", "values": {"work_of_separation_J_per_m2": 1.35, "shortest_distance_across_A": 2.74, "contact_potential_eV": 0.7}, "standard_errors": {}, "definitions": {"work_of_separation_J_per_m2": "The energy to part the interface into two relaxed slabs, with the film still strained.", "shortest_distance_across_A": "The shortest distance between an atom of the substrate and one of the film.", "contact_potential_eV": "The film's work function less the substrate's, on the bare faces that join."}, "search": ["the learned potential PET-MAD, with D3's dispersion, relaxed 32 placings, and has a work of separation of 1.39 J/m² for this one", "SrMg ends, before relaxing and in one cell of its face, in SrMg, SrMg at 3.0 Å", "Nb₂Se ends, before relaxing and in one cell of its face, in NbSe, Se at 0.6 Å, Nb₂ at 2.3 Å, Nb at 2.6 Å"], "other_endings": [], "bonding": "shortest distance across 2.74 Å (Se–Mg, the film's atom first); contacts within 1.17 times their covalent radii and 0.7 Å of both atoms' shortest: Se–Mg 2.0 per nm² at 2.74–2.84 Å, Se–Sr 9.1 per nm² at 2.96–3.36 Å, Nb–Mg 6.1 per nm² at 2.98–3.36 Å, Nb–Sr 1.0 per nm² at 3.33 Å", "structure": {"cell_A": [[4.179, 5.91, 0.0], [-12.537, 5.91, 0.0], [0.0, 0.0, 40.32]], "symbols": "Sr Mg Sr Mg Sr Mg Sr Mg Sr Mg Sr Mg Sr Mg Sr Mg Sr Mg Sr Mg Sr Mg Sr Mg Sr Mg Sr Mg Sr Mg Sr Mg Nb Se Se Nb Nb Nb Nb Nb Nb Se Se Nb Nb Se Se Nb Nb Nb Nb Nb Nb Se Se Nb Nb Se Se Nb Nb Nb Nb Nb Nb Se Se Nb Nb Se Se Nb Nb Nb Nb Nb Nb Se Se Nb Nb Se Se Nb Nb Nb Nb Nb Nb Se Se Nb Nb Se Se Nb Nb Nb Nb Nb Nb Se Se Nb Nb Se Se Nb Nb Nb Nb Nb Nb Se Se Nb Nb Se Se Nb Nb Nb Nb Nb Nb Se Se Nb", "substrate_atoms": 32, "positions_from_the_learned_potential_A": [[-8.36, 8.86, 6.53], [-6.27, 5.9, 6.74], [-8.36, 5.91, 9.54], [-6.27, 8.87, 9.43], [-8.47, 8.81, 12.43], [-6.39, 6.0, 12.89], [-5.72, 8.86, 15.88], [-8.59, 6.28, 15.22], [-4.18, 8.86, 6.53], [-2.09, 5.9, 6.74], [-4.18, 5.91, 9.54], [-6.27, 2.96, 9.43], [-4.1, 8.86, 12.36], [-1.82, 5.82, 12.44], [-3.63, 5.99, 15.26], [-6.27, 3.66, 15.44], [0.0, 2.95, 6.53], [-10.45, 5.9, 6.74], [-8.36, 11.82, 9.54], [-10.45, 8.87, 9.43], [-0.04, 2.85, 12.28], [-10.46, 5.8, 12.72], [-8.62, 11.32, 15.51], [1.44, 2.5, 15.31], [-4.18, 2.95, 6.53], [2.09, 5.9, 6.74], [0.0, 5.91, 9.54], [-2.09, 2.96, 9.43], [-4.22, 3.01, 12.46], [1.94, 5.88, 12.55], [0.18, 6.05, 15.66], [-1.91, 2.94, 15.14], [-2.3, 3.61, 33.55], [-1.53, 1.04, 33.79], [0.06, 4.73, 33.37], [0.81, 6.93, 31.78], [-0.87, 2.58, 31.53], [-1.54, 5.48, 31.34], [2.41, 6.29, 29.48], [-2.48, 3.23, 29.28], [0.02, 4.74, 29.06], [0.81, 7.02, 27.51], [-1.8, 4.84, 27.1], [-1.03, 2.25, 26.95], [-2.15, 3.93, 24.66], [-1.38, 1.35, 24.51], [0.19, 5.07, 24.1], [0.97, 7.35, 22.55], [-0.7, 2.96, 22.32], [-1.41, 5.82, 22.11], [2.54, 6.66, 20.29], [-2.31, 3.59, 20.05], [0.16, 5.16, 19.8], [0.99, 7.37, 18.27], [-1.71, 5.1, 17.77], [-0.79, 2.55, 17.84], [-5.44, 5.09, 33.55], [-4.67, 2.52, 33.79], [-3.07, 6.21, 33.37], [-2.32, 8.41, 31.78], [-4.01, 4.06, 31.53], [-4.68, 6.96, 31.34], [-0.73, 7.77, 29.48], [-5.61, 4.7, 29.28], [-3.12, 6.22, 29.06], [-2.33, 8.5, 27.51], [-4.94, 6.31, 27.1], [-4.16, 3.73, 26.95], [-5.28, 5.41, 24.66], [-4.52, 2.82, 24.51], [-2.95, 6.55, 24.1], [-2.16, 8.83, 22.55], [-3.84, 4.44, 22.32], [-4.54, 7.29, 22.12], [-0.6, 8.12, 20.22], [-5.46, 5.07, 20.06], [-2.97, 6.61, 19.83], [-2.26, 8.78, 18.16], [-4.82, 6.63, 17.89], [-4.08, 3.97, 17.9], [-8.57, 6.57, 33.55], [-7.8, 4.0, 33.79], [-6.2, 7.69, 33.37], [-5.46, 9.89, 31.78], [-7.14, 5.54, 31.53], [-7.81, 8.44, 31.34], [-3.86, 9.25, 29.48], [-8.75, 6.18, 29.28], [-6.25, 7.7, 29.06], [-5.46, 9.98, 27.51], [-8.07, 7.79, 27.1], [-7.3, 5.21, 26.95], [-8.42, 6.89, 24.66], [-7.65, 4.3, 24.51], [-6.08, 8.03, 24.1], [-5.3, 10.31, 22.55], [-6.97, 5.91, 22.32], [-7.68, 8.76, 22.13], [-3.69, 9.58, 20.26], [-8.57, 6.56, 20.05], [-6.09, 8.12, 19.84], [-5.32, 10.38, 18.36], [-7.92, 8.15, 17.79], [-7.16, 5.51, 17.84], [0.83, 2.14, 33.55], [-10.94, 5.48, 33.79], [-9.34, 9.17, 33.37], [-8.59, 11.37, 31.78], [-10.28, 7.01, 31.53], [1.59, 4.0, 31.34], [-7.0, 10.72, 29.48], [0.65, 1.75, 29.28], [-9.38, 9.18, 29.06], [-8.59, 11.45, 27.51], [1.33, 3.36, 27.1], [-10.43, 6.68, 26.95], [0.98, 2.46, 24.66], [-10.79, 5.78, 24.51], [-9.22, 9.51, 24.1], [4.11, 5.87, 22.55], [-10.11, 7.39, 22.32], [1.72, 4.34, 22.11], [-6.84, 11.09, 20.32], [0.83, 2.14, 20.04], [-9.23, 9.59, 19.83], [4.12, 5.92, 18.37], [1.55, 3.76, 17.73], [-10.25, 7.02, 17.87]], "relaxed_positions_A": [[-8.36, 8.86, 6.53], [-6.27, 5.9, 6.74], [-8.36, 5.91, 9.54], [-6.27, 8.87, 9.43], [-8.42, 8.87, 12.39], [-6.44, 5.94, 12.89], [-5.87, 8.86, 15.9], [-8.58, 6.25, 15.34], [-4.18, 8.86, 6.53], [-2.09, 5.9, 6.74], [-4.18, 5.91, 9.54], [-6.27, 2.96, 9.43], [-4.12, 8.8, 12.34], [-1.8, 5.8, 12.5], [-3.69, 5.96, 15.31], [-6.33, 3.63, 15.38], [0.0, 2.95, 6.53], [-10.45, 5.9, 6.74], [-8.36, 11.82, 9.54], [-10.45, 8.87, 9.43], [-0.02, 2.84, 12.34], [-10.28, 5.83, 12.66], [-8.47, 11.67, 15.26], [1.73, 2.72, 15.32], [-4.18, 2.95, 6.53], [2.09, 5.9, 6.74], [0.0, 5.91, 9.54], [-2.09, 2.96, 9.43], [-4.2, 3.01, 12.47], [1.87, 5.87, 12.52], [0.22, 6.07, 15.71], [-1.85, 3.02, 15.24], [-2.33, 3.63, 33.58], [-1.57, 1.06, 33.82], [0.03, 4.75, 33.4], [0.78, 6.95, 31.81], [-0.91, 2.6, 31.56], [-1.58, 5.5, 31.37], [2.37, 6.3, 29.51], [-2.51, 3.24, 29.31], [-0.01, 4.76, 29.09], [0.78, 7.04, 27.54], [-1.83, 4.85, 27.13], [-1.06, 2.26, 26.98], [-2.18, 3.95, 24.68], [-1.41, 1.36, 24.54], [0.15, 5.09, 24.13], [0.94, 7.36, 22.58], [-0.74, 2.97, 22.35], [-1.44, 5.83, 22.15], [2.57, 6.66, 20.28], [-2.33, 3.63, 20.1], [0.13, 5.19, 19.87], [0.99, 7.45, 18.3], [-1.78, 4.88, 17.68], [-0.64, 2.4, 17.89], [-5.47, 5.1, 33.58], [-4.7, 2.54, 33.82], [-3.1, 6.22, 33.4], [-2.35, 8.42, 31.81], [-4.04, 4.07, 31.56], [-4.71, 6.97, 31.37], [-0.76, 7.78, 29.51], [-5.65, 4.72, 29.31], [-3.15, 6.23, 29.09], [-2.36, 8.51, 27.54], [-4.97, 6.33, 27.13], [-4.2, 3.74, 26.98], [-5.32, 5.43, 24.68], [-4.55, 2.84, 24.54], [-2.98, 6.57, 24.13], [-2.19, 8.84, 22.58], [-3.87, 4.45, 22.35], [-4.57, 7.33, 22.16], [-0.59, 8.15, 20.25], [-5.46, 5.14, 20.19], [-2.98, 6.66, 19.94], [-2.28, 8.59, 18.05], [-4.83, 6.7, 17.95], [-4.3, 4.1, 18.0], [-8.6, 6.58, 33.58], [-7.84, 4.01, 33.82], [-6.24, 7.7, 33.4], [-5.49, 9.9, 31.81], [-7.17, 5.55, 31.56], [-7.84, 8.45, 31.37], [-3.89, 9.26, 29.51], [-8.78, 6.2, 29.31], [-6.28, 7.71, 29.09], [-5.49, 9.99, 27.54], [-8.1, 7.81, 27.13], [-7.33, 5.22, 26.98], [-8.45, 6.9, 24.68], [-7.68, 4.32, 24.54], [-6.11, 8.04, 24.13], [-5.33, 10.32, 22.58], [-7.01, 5.93, 22.35], [-7.7, 8.79, 22.16], [-3.65, 9.57, 20.23], [-8.58, 6.56, 20.13], [-6.14, 8.15, 19.92], [-5.3, 10.42, 18.35], [-7.98, 7.96, 17.84], [-6.98, 5.33, 17.91], [0.8, 2.15, 33.58], [-10.97, 5.49, 33.82], [-9.37, 9.18, 33.4], [-8.62, 11.38, 31.81], [-10.31, 7.03, 31.56], [1.56, 4.02, 31.37], [-7.03, 10.74, 29.51], [0.62, 1.76, 29.31], [-9.42, 9.19, 29.09], [-8.63, 11.47, 27.54], [1.3, 3.37, 27.13], [-10.47, 6.7, 26.98], [0.95, 2.47, 24.68], [-10.82, 5.79, 24.54], [-9.25, 9.52, 24.13], [4.08, 5.89, 22.58], [-10.14, 7.41, 22.35], [1.69, 4.37, 22.13], [-6.83, 11.1, 20.31], [0.81, 2.18, 20.16], [-9.24, 9.59, 19.91], [4.05, 5.73, 18.27], [1.51, 3.8, 17.82], [-10.47, 7.11, 17.98]], "largest_force_eV_per_A": 0.045}, "notes_on_the_results": {"warnings": ["The joined cell has rearranged, moving an atom of Mg in SrMg by 3.5 Å, and another search could end elsewhere.", "In the joined cell, through much of the slab of SrMg, some distances between neighbours have changed by about 0.4 Å beyond any strain, so it may no longer have the structure that is named."]}, "run_times": ["structure search with the learned potential PET-MAD and D3 (128 atoms): 177 s on 16 vCPUs (AMD EPYC).", "r²SCAN+rVV10 relaxation of a slab in our DFT code, 2 runs (96 to 128 atoms): 164 to 931 s each on 16 vCPUs (Intel Xeon).", "r²SCAN+rVV10 single point of a slab in our DFT code (128 atoms): 685 s on 60 vCPUs (AMD EPYC).", "r²SCAN+rVV10 relaxation of a slab in our DFT code (32 atoms): 195 s on 16 vCPUs (Intel Xeon).", "r²SCAN+rVV10 single point of a slab in our DFT code (32 atoms): 159 s on 16 vCPUs (Intel Xeon).", "r²SCAN+rVV10 single point of a slab in our DFT code (96 atoms): 302 s on 16 vCPUs (Intel Xeon)."]}